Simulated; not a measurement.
{"formula": "YRhIrGe2", "space_group": "P4/nmm", "property": "optical response and colour of a metal", "method": {"name": "r²SCAN", "program": "dft", "known_error": "In our tests on 21 metals, its reflectance near 633 nm missed the measured one by 4 percentage points in the median, but by 19 to 28 in copper, TiN and AuAl₂, and in an earlier test by 38 in VN."}, "notes": ["The spectrum is that of independent particles, without local fields or spin–orbit coupling. The free electrons' damping isn't calculated, but taken as 0.1 eV. The transitions between bands are smeared by 0.1 eV, and their lifetimes, which would smooth peaks and dips, are left out.", "A reflectance is a flat surface's at normal incidence, and the colour is that of its mirror reflection in daylight. They and ε are means over polarisations. The film is free-standing and has that mean ε, and the sunlight is AM1.5G. The sphere is far smaller than the wavelength, and a value for a range is a mean over photon energy.", "The lowest plasmon is taken as the first energy at which ε₁ rises through zero with an ε₂ under 2, or under 5 if that zero is sharp. The strongest peak of energy loss can lie far higher. Over 8 eV ε₁ often grazes zero, so the plasmon can be many eV wide, and another zero could have counted. Its energy hasn't been tested against measurement."], "values": {"unscreened_plasma_energy_of_free_electrons_eV": 4.18, "least_unscreened_plasma_energy_over_polarisations_eV": 2.82, "polarisation_of_plasmon_and_onset": "across c", "lowest_plasmon_eV": 18.58, "interband_onset_eV": null, "reflectance_percent": {"450 nm": 44, "550 nm": 47, "633 nm": 50, "650 nm": 52}, "permittivity_at_633_nm": {"ε1": -0.69, "ε2": 15}, "interband_ε2": {"0.5 eV": 55, "0.75 eV": 45, "1 eV": 34, "1.25 eV": 17, "1.5 eV": 18, "2 eV": 14, "3 eV": 10, "5 eV": 8.0}, "plasmonic_quality_−ε1/ε2_at_633_nm": 0.05, "colour_CIELAB": {"L*": 74, "a*": 0, "b*": 3, "C*": 3}, "sunlight_absorbed_by_an_opaque_piece_percent": 44, "daylight_through_a_10_nm_film_percent": 31, "width_of_hyperbolic_range_eV": 0.0, "absorption_of_a_small_sphere_in_water_um2_per_um3": {"400 to 700 nm": 19, "700 to 1350 nm": 6.6}, "mean_interband_ε2_from_800_to_2500_nm": 32}, "structure": {"origin_choice": 2, "cell": {"a": 4.186, "c": 10.022}, "sites": [["Y", "2c", 0.25, 0.25, 0.2529], ["Rh", "2c", 0.25, 0.25, 0.6273], ["Ir", "2a", 0.75, 0.25, 0], ["Ge", "2b", 0.75, 0.25, 0.5], ["Ge", "2c", 0.25, 0.25, 0.8664]], "relaxed_in": "r²SCAN", "starting_structure": "a calculated one from the Open Quantum Materials Database"}, "ground_state": {"method": "r²SCAN", "program": "dft", "energy_above_hull_meV_per_atom": 37, "magnetic_order": "none"}, "notes_on_the_results": {"notes": ["The free electrons' plasma energy is 4.18 eV (4.7 across c and 2.8 along c). The plasmon is given for light polarised across c, where the crystal conducts best. That polarisation's ε₁ first rises through zero at 1.33 eV, but with an ε₂ of 12 that is too damped to count as a plasmon. The lowest zero that is sharp, or has little loss, is the plasmon at 18.58 eV.", "For light polarised across c, the ε₂ of the transitions between bands is already over 1 at 0.3 eV, the lowest energy that is looked at, so no onset is given. A clear window, in which it stays under 1 just above the plasmon, is looked for only where the plasmon lies under 5 eV.", "At 633 nm, by axis, ε is 0.31 + 18i across c and −2.7 + 9.6i along c. Depending on the polarisation, it reflects 52% across c and 48% along c, a contrast of 3 points by the unrounded values.", "The absorption of a small sphere of it in water has no strong, clear peak between 0.5 and 5 eV, but rises to 47 μm² per μm³ by 5 eV. The sphere's plasmon needs ε₁ near −3.5 and a small ε₂.", "From 1.33 eV to 2.07 eV, ε₁ is negative for one polarisation and positive for another, and that is the widest of several such stretches. But to count as hyperbolic it has to be larger in size than ε₂ in both, and no such range is 0.05 eV wide. Within that stretch it comes nearest at 1.48 eV, where ε is 5.6 + 16i across c and −14 + 23i along c."]}, "run_times": {"this_property": ["r²SCAN single point with independent-particle optics (10 atoms, 384 k-points, 192-point k-mesh for the optics, 158 bands, k·p interpolation between the k-points): 97 s on 4 vCPUs (Intel Xeon)."]}}